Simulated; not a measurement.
{"material": "amorphous SiO₂/largely crystalline HfO₂ with an oxide layer of 75% Tl and 25% Ti", "family": "dipole layers between amorphous silica and largely crystalline hafnia", "design": {"dopant": "Tl", "codopant": "Ti", "share": 25}, "added_cations_1e14_per_cm2": {"Ti": 1.81, "Tl": 5.44}, "method": "Learned potentials made this structure. NEP89 quenched the two films, and PET-MAD relaxed them, and then, with every mass set to 25 u, melted the middle of the stack at 5000 K, held it at 3200 K for 4.5 ps, cooled it to 1400 K in 9 ps and then to 100 K, and relaxed it. r²SCAN at 500 eV (PAW, Γ point, dipole correction) then relaxed it for up to 12 steps, towards 0.12 eV/Å. Atoms tagged 0 stayed where the potentials put them, and those tagged 2 moved as one body. The undoped stacks' and crystalline oxides' values were calculated beforehand in the DFT code, with the same PAW files. A threshold shift is the vacuum step of a blank, which is the same stack with a layer of HfO₂, less this stack's.", "check_against_measurements": "This method missed its check: for six elements, differences between mean shifts were 0.32 V off, where 0.25 was allowed and predicting no change gives 0.44. That supports a large change's direction, and not its size. The other quantities are unchecked. Measured with Ti alone, in other stacks: about +0.25 V for 1 nm of its oxide (Maeng et al., Applied Physics Letters 96, 082905, 2010). No measured shift was compared for Tl.", "limits": "There is no silicon channel, gate metal or fixed charge, and the layer was put at the interface by hand. The potentials have no explicit long-range electrostatics. PET-MAD's energies favour large dipoles more than r²SCAN's do, so it probably exaggerates differences between layers. The slab's free faces can set its gap. The melt's height is fixed by an assumed volume for each oxide, which the added thickness mostly repeats.", "note": "This is one small glass. Its step scatters from glass to glass by 0.6 to 1.2 V, depending on the layer, so only the mean of many is a prediction. A state's shares are as the DFT code divides it among the atoms, and another division would give other shares.", "zero_of_the_shifts": "The blank only adds HfO₂ to HfO₂, which should shift nothing, yet its vacuum step lies 0.26 ± 0.05 V from that of the stack with no layer, for an unknown cause. So the zero of these shifts is unsure by about that much, and those from the blank were mostly more negative than the measured ones.", "threshold_shift_of_all_cells_V": {"mean": -0.962, "standard_error": 0.072, "cells": 125, "mean_from_the_stack_with_no_layer": -0.69}, "r2SCAN": {"vacuum_step_hafnia_less_silica_eV": -0.481, "slab_gap_eV": 3.172, "highest_filled_state_shares": {"Si": 0.0, "O": 0.63, "Hf": 0.04, "Tl": 0.31, "Ti": 0.02}, "lowest_empty_state_shares": {"Si": 0.02, "O": 0.26, "Hf": 0.01, "Tl": 0.28, "Ti": 0.43}, "threshold_shift_V": -1.302, "largest_force_left_eV_per_angstrom": 0.429, "dopants": {"Ti": {"effective_coordination_number": 3.8, "oxygen_bond_angstrom": 1.818, "share_of_its_oxygens_on_Si": 0.62, "share_of_its_oxygens_on_Hf": 0.38}, "Tl": {"effective_coordination_number": 3.59, "oxygen_bond_angstrom": 2.625, "share_of_its_oxygens_on_Si": 0.62, "share_of_its_oxygens_on_Hf": 0.52}}, "Si_O_Si_bridges": 43, "oxygens_on_one_Si": 10, "O_O_bonds": 0}, "structure_from_the_learned_potentials": {"cell_angstrom": [10.5, 10.5, 29.0], "elements": "Si Si Si O O Si O Si O O O O O Si O Si O Si O O O Si O O Si O O O O O Si Si Si O Si Si O Si O O O O Si O Si O O O O O Si Si O O O Si Si O O O Si O O Si O O O O O O O O O O Hf O Hf Hf Hf O O Hf O O O O O O Hf Hf O Hf Hf O O Hf Hf O O Hf Hf Hf O O O Hf O Hf O Hf Hf O O O O O Hf O O Hf O O O O O O O O O O Hf O O O O O Hf O O Hf O O O Hf Tl O O O O Tl Tl Ti Tl O Ti Tl O O Tl", "tags": "011111111000010101011101111100100011001111100111110000000001000010010111211122221121122112212122121221212111221211121122111121211211222121222221111111111111111", "positions_angstrom": [[6.223, 4.49, 6.484], [6.183, 4.366, 9.631], [8.432, 2.527, 10.638], [3.873, 4.805, 16.432], [7.727, 5.784, 12.592], [1.114, 5.619, 10.811], [1.006, 4.854, 9.391], [8.929, 6.444, 11.802], [10.175, 5.423, 11.556], [4.187, 0.811, 5.833], [7.568, 8.087, 5.935], [6.368, 3.982, 8.012], [7.666, 4.291, 5.736], [2.48, 4.625, 15.625], [9.73, 7.758, 7.416], [4.789, 2.246, 11.436], [4.166, 2.169, 8.027], [7.413, 2.096, 13.326], [9.373, 4.705, 7.67], [2.093, 3.074, 15.269], [3.614, 2.403, 12.475], [3.038, 8.774, 12.572], [4.89, 8.663, 6.288], [9.544, 7.644, 12.725], [0.039, 8.924, 12.723], [7.522, 3.825, 10.342], [8.357, 7.056, 10.388], [6.647, 9.038, 10.426], [3.679, 10.112, 8.127], [10.27, 10.38, 7.144], [7.25, 10.272, 9.398], [9.988, 9.17, 8.157], [6.169, 7.696, 6.744], [6.127, 0.39, 8.309], [6.866, 7.433, 9.841], [3.358, 5.704, 12.899], [9.416, 6.224, 5.386], [9.2, 7.764, 5.881], [9.784, 2.97, 9.869], [2.348, 5.103, 11.73], [3.995, 9.744, 13.358], [0.165, 9.459, 11.193], [1.364, 8.765, 10.31], [8.571, 9.499, 8.834], [10.389, 3.931, 8.683], [2.507, 5.573, 14.292], [7.822, 1.099, 10.138], [5.026, 3.545, 10.426], [1.293, 7.171, 10.497], [9.913, 10.006, 13.699], [9.216, 4.729, 6.04], [3.746, 9.859, 6.507], [6.428, 7.874, 8.367], [5.076, 3.48, 5.878], [2.205, 9.547, 5.966], [0.645, 10.102, 5.81], [0.906, 2.618, 6.141], [0.977, 9.071, 8.778], [0.717, 1.18, 5.338], [6.049, 5.991, 9.965], [3.995, 2.358, 6.407], [5.842, 6.102, 6.446], [2.51, 2.918, 6.015], [4.596, 0.791, 8.79], [4.548, 0.992, 10.376], [0.59, 2.769, 7.761], [10.373, 3.712, 5.464], [2.75, 9.228, 10.994], [10.183, 8.895, 5.115], [4.803, 5.042, 13.112], [6.129, 1.803, 12.323], [3.654, 7.26, 12.55], [9.649, 4.799, 22.063], [4.438, 6.198, 20.132], [7.882, 4.907, 18.586], [0.764, 3.537, 20.108], [0.9, 0.664, 22.356], [6.149, 8.572, 23.452], [2.645, 3.326, 23.455], [6.149, 10.046, 22.063], [6.203, 6.167, 18.227], [9.641, 2.238, 19.758], [6.148, 2.074, 21.87], [0.905, 0.866, 20.185], [4.377, 8.727, 20.14], [4.397, 2.029, 23.828], [0.898, 2.034, 23.828], [0.892, 6.292, 20.266], [6.197, 2.228, 19.676], [9.648, 3.328, 23.455], [2.65, 10.049, 22.069], [9.506, 7.577, 19.835], [6.145, 3.325, 23.454], [6.275, 3.692, 18.159], [0.899, 7.282, 23.828], [9.652, 8.577, 23.457], [4.339, 10.146, 18.678], [2.649, 2.076, 21.869], [1.035, 5.008, 16.414], [4.398, 0.662, 22.354], [4.396, 5.911, 22.348], [1.039, 10.187, 18.228], [6.152, 7.323, 21.866], [7.91, 8.655, 19.466], [7.894, 2.03, 23.826], [2.527, 2.282, 19.729], [7.853, 6.168, 20.226], [4.537, 4.919, 18.372], [7.899, 7.279, 23.822], [0.898, 5.916, 22.352], [6.114, 7.616, 19.675], [0.894, 4.476, 23.881], [7.999, 3.51, 19.973], [2.706, 0.889, 18.184], [2.723, 8.882, 18.146], [4.397, 4.47, 23.876], [0.536, 2.858, 16.651], [2.007, 3.365, 18.037], [9.654, 2.078, 21.871], [2.649, 8.575, 23.455], [5.672, 8.768, 17.961], [7.702, 0.851, 14.337], [0.008, 9.806, 16.477], [7.951, 1.034, 20.149], [7.897, 4.472, 23.877], [9.628, 3.8, 17.914], [9.651, 10.049, 22.068], [9.61, 6.292, 18.273], [4.263, 3.412, 19.674], [6.148, 4.796, 22.063], [2.668, 7.536, 19.735], [5.871, 0.934, 18.198], [4.4, 7.277, 23.821], [2.647, 7.326, 21.868], [9.659, 7.328, 21.869], [10.365, 1.407, 17.972], [7.897, 5.911, 22.35], [0.614, 8.713, 19.508], [2.645, 4.798, 22.066], [7.898, 0.661, 22.355], [4.401, 9.719, 23.88], [7.897, 9.721, 23.88], [0.901, 9.724, 23.885], [0.852, 5.028, 18.664], [4.24, 1.454, 14.718], [8.642, 2.362, 12.244], [4.354, 0.959, 20.261], [2.635, 6.026, 18.411], [1.533, 8.569, 13.245], [1.236, 2.329, 12.58], [10.004, 7.053, 15.668], [6.528, 5.127, 13.838], [6.386, 9.184, 13.171], [7.118, 3.415, 14.202], [9.402, 0.275, 15.238], [4.69, 7.509, 15.852], [6.666, 6.166, 15.186], [10.086, 1.882, 15.196], [7.518, 10.016, 17.389]]}, "structure_after_r2SCAN": {"cell_angstrom": [10.5, 10.5, 29.0], "elements": "Si Si Si O O Si O Si O O O O O Si O Si O Si O O O Si O O Si O O O O O Si Si Si O Si Si O Si O O O O Si O Si O O O O O Si Si O O O Si Si O O O Si O O Si O O O O O O O O O O Hf O Hf Hf Hf O O Hf O O O O O O Hf Hf O Hf Hf O O Hf Hf O O Hf Hf Hf O O O Hf O Hf O Hf Hf O O O O O Hf O O Hf O O O O O O O O O O Hf O O O O O Hf O O Hf O O O Hf Tl O O O O Tl Tl Ti Tl O Ti Tl O O Tl", "tags": "011111111000010101011101111100100011001111100111110000000001000010010111211122221121122112212122121221212111221211121122111121211211222121222221111111111111111", "positions_angstrom": [[6.223, 4.49, 6.484], [6.094, 4.41, 9.604], [8.342, 2.57, 10.608], [3.066, 5.5, 16.322], [7.727, 5.977, 12.962], [1.039, 5.708, 10.865], [0.92, 4.899, 9.46], [8.883, 6.542, 11.982], [10.115, 5.497, 11.673], [4.187, 0.811, 5.833], [7.568, 8.087, 5.935], [6.368, 3.982, 8.012], [7.666, 4.291, 5.736], [1.756, 5.22, 15.432], [9.73, 7.758, 7.416], [4.579, 2.368, 11.332], [4.166, 2.169, 8.027], [7.176, 2.247, 13.209], [9.373, 4.705, 7.67], [1.413, 3.652, 15.134], [3.377, 2.538, 12.336], [2.995, 9.018, 12.518], [4.89, 8.663, 6.288], [9.575, 7.807, 12.743], [-0.011, 9.15, 12.708], [7.403, 3.852, 10.354], [8.227, 7.045, 10.559], [6.605, 9.069, 10.414], [3.679, 10.112, 8.127], [10.27, 10.38, 7.144], [7.246, 10.277, 9.395], [9.988, 9.17, 8.157], [6.169, 7.696, 6.744], [6.127, 0.39, 8.309], [6.803, 7.454, 9.871], [3.224, 5.983, 12.915], [9.416, 6.224, 5.386], [9.2, 7.764, 5.881], [9.699, 2.997, 9.845], [2.383, 5.272, 11.67], [3.987, 10.017, 13.237], [0.103, 9.606, 11.15], [1.298, 8.85, 10.326], [8.571, 9.499, 8.834], [10.389, 3.931, 8.683], [2.075, 6.024, 14.054], [7.786, 1.11, 10.149], [4.861, 3.647, 10.323], [1.154, 7.27, 10.57], [9.788, 10.27, 13.595], [9.216, 4.729, 6.04], [3.746, 9.859, 6.507], [6.428, 7.874, 8.367], [5.076, 3.48, 5.878], [2.205, 9.547, 5.966], [0.645, 10.102, 5.81], [0.906, 2.618, 6.141], [0.977, 9.071, 8.778], [0.717, 1.18, 5.338], [5.965, 6.025, 9.953], [3.995, 2.358, 6.407], [5.842, 6.102, 6.446], [2.51, 2.918, 6.015], [4.596, 0.791, 8.79], [4.475, 1.042, 10.356], [0.59, 2.769, 7.761], [10.373, 3.712, 5.464], [2.697, 9.357, 10.927], [10.183, 8.895, 5.115], [4.647, 5.349, 13.394], [5.922, 2.032, 12.218], [3.615, 7.505, 12.505], [8.685, 5.52, 21.852], [3.491, 6.916, 19.951], [6.929, 5.609, 18.102], [-0.181, 4.22, 19.871], [-0.064, 1.385, 22.144], [5.185, 9.293, 23.241], [1.681, 4.046, 23.244], [5.185, 10.767, 21.852], [5.221, 6.9, 17.979], [8.7, 2.946, 19.523], [5.184, 2.794, 21.659], [-0.023, 1.559, 19.992], [3.455, 9.436, 19.951], [3.433, 2.75, 23.617], [-0.065, 2.755, 23.617], [-0.077, 6.946, 20.053], [5.266, 2.958, 19.466], [8.684, 4.048, 23.244], [1.686, 10.77, 21.858], [8.552, 8.229, 19.629], [5.182, 4.045, 23.243], [5.258, 4.409, 17.968], [-0.065, 8.003, 23.617], [8.688, 9.297, 23.246], [3.425, 10.844, 18.482], [1.685, 2.797, 21.658], [0.261, 5.647, 16.067], [3.434, 1.383, 22.143], [3.432, 6.631, 22.137], [0.15, 10.862, 18.168], [5.188, 8.043, 21.655], [6.979, 9.361, 19.337], [6.93, 2.75, 23.615], [1.613, 2.976, 19.544], [6.905, 6.833, 19.936], [3.574, 5.612, 18.274], [6.936, 8.0, 23.61], [-0.066, 6.636, 22.141], [5.196, 8.326, 19.477], [-0.069, 5.197, 23.67], [7.115, 4.215, 19.537], [1.781, 1.594, 17.991], [1.799, 9.585, 17.985], [3.433, 5.191, 23.665], [-0.24, 3.477, 16.451], [1.144, 4.077, 17.843], [8.691, 2.799, 21.66], [1.685, 9.295, 23.244], [4.75, 9.469, 17.752], [7.332, 0.934, 14.151], [-0.744, 10.222, 16.439], [7.004, 1.752, 19.949], [6.933, 5.192, 23.666], [8.82, 4.496, 17.568], [8.687, 10.77, 21.857], [8.712, 6.99, 18.022], [3.317, 4.12, 19.572], [5.184, 5.517, 21.852], [1.72, 8.242, 19.548], [4.922, 1.674, 18.006], [3.436, 7.998, 23.61], [1.683, 8.046, 21.657], [8.695, 8.049, 21.658], [9.466, 2.062, 17.754], [6.933, 6.632, 22.139], [-0.29, 9.373, 19.418], [1.682, 5.519, 21.855], [6.934, 1.381, 22.144], [3.437, 10.44, 23.668], [6.933, 10.442, 23.669], [-0.063, 10.445, 23.674], [-0.083, 5.716, 18.436], [3.842, 1.724, 14.594], [8.484, 2.464, 12.232], [3.396, 1.659, 20.059], [1.685, 6.737, 18.217], [1.508, 8.917, 13.235], [0.92, 2.654, 12.619], [9.008, 7.509, 15.554], [6.406, 5.268, 14.12], [6.261, 9.203, 13.172], [6.899, 3.523, 14.165], [9.047, 0.591, 15.033], [4.356, 7.958, 15.826], [6.663, 5.872, 15.746], [9.644, 2.228, 14.989], [6.737, 10.84, 17.296]]}, "run_times": ["melt and quench of 2 cells with the learned potential PET-MAD, 64 runs (159 atoms): 1,997 to 5,311 s each on 4 vCPUs (AMD EPYC, Intel Xeon).", "r²SCAN relaxation, 125 runs (159 atoms): 112 to 1,273 s each on 16 vCPUs (AMD EPYC, Intel Xeon).", "HSE06 single point, 4 runs (159 atoms): 459 to 720 s each on 16 vCPUs (AMD EPYC)."]}